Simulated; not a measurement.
{"material": "Al(111) on Sn-ended SrSnO₃(010) (orthorhombic perovskite structure)", "family": "metal films on ceramics with which they would react", "design": {"metal": "Al(111)", "substrate": "SrSnO3(010):Sn"}, "interface": "Al(111) on Sn-ended SrSnO₃(010) (orthorhombic perovskite structure)", "metal_structure": "fcc", "model": "A clean film on a clean face, at 0 K. It is strained to a common cell with at least six of its atoms to a layer, and never to a smaller one or a multiple of that, even where the two lattices match, so it usually meets the face at many different sites. The work of adhesion is the work to part them, or twice the metal's surface energy if that is less. The contact angle follows from it by the Young–Dupré equation.", "method": "r²SCAN+rVV10 with PAW at 450 eV, in the DFT code. The learned potential PET-MAD searched for the face's reconstruction and the film's placing, and DFT relaxed the lowest that it found, with the ceramic's lower half held and the film's outer layers rigid. There is no dipole correction. Each material's crystal and surface energy, and an insulator's band edges, were calculated once beforehand, and aren't among this design's timed runs.", "check_against_measurements": {"summary": "This method failed its check. On 45 pairs that would react, changes in the work of adhesion were 1.3 J/m² from those of liquid drops, mostly read at second hand, where 0.45 was allowed and predicting none gives 0.94. Under half of the large changes had the right sign. The drops' works were divided by 0.78, for temperature. A real drop lies on the products of its reaction, while this film lies on the unreacted crystal. The angle was not scored, and the height and any barrier are unchecked.", "properties": {}}, "warnings": ["This face's ending names its highest atoms, or an ionic crystal's highest cation, which needn't make up its whole outer plane.", "A barrier below about 1 eV may be no barrier at all, since r²SCAN's Fermi level stops near its own conduction edge, which lies up to 0.8 eV below HSE06's."], "work_of_adhesion_J_per_m2": 2.05, "work_to_part_J_per_m2": 2.05, "work_to_part_before_sides_relax_J_per_m2": 3.62, "work_to_part_by_PET_MAD_J_per_m2": 1.93, "given_back_as_sides_relax_J_per_m2": {"film": 0.23, "ceramic": 1.33}, "contact_angle_degrees": 6, "metal_surface_energy_J_per_m2": 1.03, "ceramic_surface_energy_mean_of_both_faces_J_per_m2": 1.5, "first_layer_above_highest_ceramic_atom_angstrom": 1.48, "first_layer_to_nearest_ceramic_atom": {"Al–Sr": {"least_angstrom": 4.3, "mean_angstrom": 4.78, "film_atoms": 14, "film_atoms_near_the_least": 7, "near_means_within_angstrom": 0.35}, "Al–O": {"least_angstrom": 1.81, "mean_angstrom": 2.47, "film_atoms": 14, "film_atoms_near_the_least": 8, "near_means_within_angstrom": 0.35}, "Al–Sn": {"least_angstrom": 2.73, "mean_angstrom": 2.97, "film_atoms": 14, "film_atoms_near_the_least": 10, "near_means_within_angstrom": 0.35}}, "in_the_top_angstrom_of_a_cell_of_the_bare_face": "4 O and 2 Sn", "area_angstrom2": 97.8, "film_principal_strains": [0.0493, -0.0345], "angle_as_laid_between_film_shortest_in_plane_bond_and_face_shortest_repeat_degrees": 0.0, "k_mesh": [5, 2, 1], "electron_barrier_with_HSE06_edges_eV": 0.24, "ceramic_HSE06_gap_on_its_mesh_eV": 3.64, "barrier_range_over_the_middle_atoms_eV": 0.42, "barrier_definition": "The bulk's HSE06 conduction edge, lined up on the electrostatic potential at the slab's middle atoms, less the slab's r²SCAN+rVV10 Fermi level. The range is the span of those atoms' line-ups. That span is between single sites of a thin, relaxed slab, and isn't the mean's error. In 173 test designs the innermost atoms alone moved the mean by at most about 0.25 eV.", "bulk_HSE06_and_r2SCAN_edges_seconds_on_16_CPUs": 79, "crystals": ["SrSnO₃ is indexed in Pnma, with a = 5.713 Å, b = 8.066 Å, c = 5.703 Å, as DFT relaxed it. It started from the Crystallography Open Database's entry 9014162, which PET-MAD relaxed first."], "structure_relaxed_by_PET_MAD": {"cell_angstrom": [[5.703, 0.0, 0.0], [0.0, 17.14, 0.0], [0.0, 0.0, 34.591]], "elements": ["Sr", "Sr", "Sr", "Sr", "Sr", "Sr", "O", "O", "O", "O", "O", "O", "O", "O", "O", "O", "O", "O", "Sn", "Sn", "Sn", "Sn", "Sn", "Sn", "O", "O", "O", "O", "O", "O", "Sr", "Sr", "Sr", "Sr", "Sr", "Sr", "O", "O", "O", "O", "O", "O", "O", "O", "O", "O", "O", "O", "Sn", "Sn", "Sn", "Sn", "Sn", "Sn", "O", "O", "O", "O", "O", "O", "Sr", "Sr", "Sr", "Sr", "Sr", "Sr", "O", "O", "O", "O", "O", "O", "O", "O", "O", "O", "O", "O", "Sn", "Sn", "Sn", "Sn", "Sn", "Sn", "O", "O", "O", "O", "O", "O", "Sr", "Sr", "Sr", "Sr", "Sr", "Sr", "O", "O", "O", "O", "O", "O", "O", "O", "O", "O", "O", "O", "Sn", "Sn", "Sn", "Sn", "Sn", "Sn", "O", "O", "O", "O", "O", "O", "Al", "Al", "Al", "Al", "Al", "Al", "Al", "Al", "Al", "Al", "Al", "Al", "Al", "Al", "Al", "Al", "Al", "Al", "Al", "Al", "Al", "Al", "Al", "Al", "Al", "Al", "Al", "Al", "Al", "Al", "Al", "Al", "Al", "Al", "Al", "Al", "Al", "Al", "Al", "Al", "Al", "Al", "Al", "Al", "Al", "Al", "Al", "Al", "Al", "Al", "Al", "Al", "Al", "Al", "Al", "Al"], "positions_angstrom": [[2.941, 0.195, 5.661], [2.941, 5.908, 5.661], [2.941, 11.621, 5.661], [5.611, 3.051, 5.661], [5.611, 8.764, 5.661], [5.611, 14.477, 5.661], [3.144, 2.762, 5.5], [3.144, 8.476, 5.5], [3.144, 14.189, 5.5], [5.408, 5.619, 5.5], [5.408, 11.332, 5.5], [5.408, 17.046, 5.5], [1.687, 4.556, 7.308], [1.687, 10.269, 7.308], [1.687, 15.982, 7.308], [1.162, 1.699, 7.308], [1.162, 7.413, 7.308], [1.162, 13.126, 7.308], [2.841, 2.872, 7.51], [2.841, 8.585, 7.51], [2.841, 14.298, 7.51], [0.008, 0.015, 7.51], [0.008, 5.728, 7.51], [0.008, 11.441, 7.51], [4.032, 1.195, 7.791], [4.032, 6.908, 7.791], [4.032, 12.621, 7.791], [4.521, 4.052, 7.792], [4.521, 9.765, 7.792], [4.521, 15.478, 7.792], [2.874, 5.556, 9.565], [2.874, 11.269, 9.565], [2.874, 16.982, 9.565], [5.68, 2.699, 9.565], [5.68, 8.412, 9.565], [5.68, 14.125, 9.565], [2.492, 2.936, 9.552], [2.492, 8.65, 9.552], [2.492, 14.363, 9.552], [0.359, 0.08, 9.552], [0.359, 5.793, 9.552], [0.359, 11.506, 9.552], [4.472, 4.092, 11.308], [4.472, 9.806, 11.308], [4.472, 15.519, 11.308], [4.083, 1.236, 11.308], [4.083, 6.949, 11.308], [4.083, 12.662, 11.308], [0.0, 0.0, 11.568], [0.0, 5.713, 11.568], [0.0, 11.426, 11.568], [2.852, 2.857, 11.568], [2.852, 8.57, 11.568], [2.852, 14.283, 11.568], [1.236, 1.616, 11.854], [1.236, 7.33, 11.854], [1.236, 13.043, 11.854], [1.615, 4.473, 11.854], [1.615, 10.186, 11.854], [1.615, 15.899, 11.854], [2.825, 0.123, 13.563], [2.82, 5.859, 13.566], [2.825, 11.599, 13.555], [0.026, 2.991, 13.557], [0.026, 8.725, 13.558], [0.029, 14.446, 13.559], [3.215, 2.785, 13.634], [3.216, 8.462, 13.612], [3.225, 14.28, 13.605], [5.348, 5.614, 13.631], [5.325, 11.356, 13.594], [5.338, 17.105, 13.626], [1.6, 4.453, 15.467], [1.589, 10.163, 15.303], [1.622, 15.94, 15.412], [1.216, 1.644, 15.396], [1.255, 7.292, 15.411], [1.272, 13.051, 15.304], [2.849, 2.829, 15.647], [2.839, 8.587, 15.62], [2.858, 14.315, 15.619], [5.711, 0.016, 15.649], [5.688, 5.703, 15.648], [5.723, 11.446, 15.592], [4.117, 1.277, 16.019], [4.104, 6.984, 15.903], [4.13, 12.721, 15.853], [4.428, 4.119, 15.963], [4.438, 9.852, 15.872], [4.453, 15.583, 15.928], [2.825, 5.57, 17.47], [2.91, 11.282, 17.489], [2.922, 16.99, 17.686], [5.68, 2.716, 17.611], [5.666, 8.421, 17.474], [5.698, 14.102, 17.506], [2.421, 2.789, 17.794], [2.346, 8.779, 17.722], [2.414, 14.417, 17.669], [0.418, 0.199, 17.774], [0.433, 5.829, 17.832], [0.507, 11.574, 17.627], [4.32, 4.167, 19.081], [4.592, 9.867, 19.051], [4.514, 15.535, 19.088], [4.112, 1.213, 19.96], [3.962, 7.101, 18.973], [4.136, 12.686, 19.009], [0.072, 16.95, 19.744], [-0.427, 5.802, 19.723], [-0.046, 11.481, 19.609], [2.875, 2.905, 19.782], [3.028, 8.752, 19.677], [3.016, 14.218, 19.622], [1.17, 1.613, 20.24], [1.202, 7.485, 20.681], [1.079, 13.303, 20.068], [1.186, 4.738, 20.691], [1.85, 10.552, 20.089], [1.969, 16.016, 20.111], [0.321, 3.864, 22.171], [3.237, 3.64, 22.418], [1.869, 6.116, 21.753], [0.55, 8.525, 22.09], [4.438, 6.118, 22.328], [3.591, 8.678, 22.344], [2.197, 10.982, 21.845], [0.823, 13.498, 21.866], [5.003, 11.058, 22.275], [3.703, 13.532, 22.264], [2.39, 16.023, 21.917], [1.305, 1.381, 22.062], [5.289, 15.918, 22.337], [4.1, 1.132, 21.836], [-0.086, 2.074, 24.384], [2.811, 2.046, 24.524], [1.668, 4.573, 24.464], [0.45, 6.997, 24.375], [4.56, 4.578, 24.586], [3.24, 7.017, 24.569], [2.007, 9.458, 24.402], [0.836, 11.909, 24.384], [4.919, 9.459, 24.582], [3.624, 11.889, 24.522], [2.352, 14.348, 24.449], [1.204, 16.799, 24.431], [5.244, 14.3, 24.538], [4.029, 16.79, 24.527], [-0.191, 0.468, 26.788], [2.661, 0.468, 26.788], [1.439, 2.917, 26.788], [0.217, 5.365, 26.788], [4.29, 2.917, 26.788], [3.068, 5.365, 26.788], [1.846, 7.814, 26.788], [0.624, 10.262, 26.788], [4.698, 7.814, 26.788], [3.476, 10.262, 26.788], [2.254, 12.711, 26.788], [1.031, 15.159, 26.788], [5.105, 12.711, 26.788], [3.883, 15.159, 26.788], [0.081, 3.733, 29.091], [2.932, 3.733, 29.091], [1.71, 6.181, 29.091], [0.488, 8.63, 29.091], [4.562, 6.181, 29.091], [3.34, 8.63, 29.091], [2.118, 11.078, 29.091], [0.896, 13.527, 29.091], [4.969, 11.078, 29.091], [3.747, 13.527, 29.091], [2.525, 15.975, 29.091], [1.303, 1.284, 29.091], [5.377, 15.975, 29.091], [4.154, 1.284, 29.091]]}, "structure_relaxed_by_DFT": {"cell_angstrom": [[5.703, 0.0, 0.0], [0.0, 17.14, 0.0], [0.0, 0.0, 34.591]], "elements": ["Sr", "Sr", "Sr", "Sr", "Sr", "Sr", "O", "O", "O", "O", "O", "O", "O", "O", "O", "O", "O", "O", "Sn", "Sn", "Sn", "Sn", "Sn", "Sn", "O", "O", "O", "O", "O", "O", "Sr", "Sr", "Sr", "Sr", "Sr", "Sr", "O", "O", "O", "O", "O", "O", "O", "O", "O", "O", "O", "O", "Sn", "Sn", "Sn", "Sn", "Sn", "Sn", "O", "O", "O", "O", "O", "O", "Sr", "Sr", "Sr", "Sr", "Sr", "Sr", "O", "O", "O", "O", "O", "O", "O", "O", "O", "O", "O", "O", "Sn", "Sn", "Sn", "Sn", "Sn", "Sn", "O", "O", "O", "O", "O", "O", "Sr", "Sr", "Sr", "Sr", "Sr", "Sr", "O", "O", "O", "O", "O", "O", "O", "O", "O", "O", "O", "O", "Sn", "Sn", "Sn", "Sn", "Sn", "Sn", "O", "O", "O", "O", "O", "O", "Al", "Al", "Al", "Al", "Al", "Al", "Al", "Al", "Al", "Al", "Al", "Al", "Al", "Al", "Al", "Al", "Al", "Al", "Al", "Al", "Al", "Al", "Al", "Al", "Al", "Al", "Al", "Al", "Al", "Al", "Al", "Al", "Al", "Al", "Al", "Al", "Al", "Al", "Al", "Al", "Al", "Al", "Al", "Al", "Al", "Al", "Al", "Al", "Al", "Al", "Al", "Al", "Al", "Al", "Al", "Al"], "positions_angstrom": [[2.941, 0.195, 5.661], [2.941, 5.908, 5.661], [2.941, 11.621, 5.661], [5.611, 3.051, 5.661], [5.611, 8.764, 5.661], [5.611, 14.477, 5.661], [3.144, 2.762, 5.5], [3.144, 8.476, 5.5], [3.144, 14.189, 5.5], [5.408, 5.619, 5.5], [5.408, 11.332, 5.5], [5.408, 17.046, 5.5], [1.687, 4.556, 7.308], [1.687, 10.269, 7.308], [1.687, 15.982, 7.308], [1.162, 1.699, 7.308], [1.162, 7.413, 7.308], [1.162, 13.126, 7.308], [2.841, 2.872, 7.51], [2.841, 8.585, 7.51], [2.841, 14.298, 7.51], [0.008, 0.015, 7.51], [0.008, 5.728, 7.51], [0.008, 11.441, 7.51], [4.032, 1.195, 7.791], [4.032, 6.908, 7.791], [4.032, 12.621, 7.791], [4.521, 4.052, 7.792], [4.521, 9.765, 7.792], [4.521, 15.478, 7.792], [2.874, 5.556, 9.565], [2.874, 11.269, 9.565], [2.874, 16.982, 9.565], [5.68, 2.699, 9.565], [5.68, 8.412, 9.565], [5.68, 14.125, 9.565], [2.492, 2.936, 9.552], [2.492, 8.65, 9.552], [2.492, 14.363, 9.552], [0.359, 0.08, 9.552], [0.359, 5.793, 9.552], [0.359, 11.506, 9.552], [4.472, 4.092, 11.308], [4.472, 9.806, 11.308], [4.472, 15.519, 11.308], [4.083, 1.236, 11.308], [4.083, 6.949, 11.308], [4.083, 12.662, 11.308], [0.0, 0.0, 11.568], [0.0, 5.713, 11.568], [0.0, 11.426, 11.568], [2.852, 2.857, 11.568], [2.852, 8.57, 11.568], [2.852, 14.283, 11.568], [1.236, 1.616, 11.854], [1.236, 7.33, 11.854], [1.236, 13.043, 11.854], [1.615, 4.473, 11.854], [1.615, 10.186, 11.854], [1.615, 15.899, 11.854], [2.832, 0.125, 13.579], [2.828, 5.855, 13.576], [2.836, 11.595, 13.568], [0.024, 2.988, 13.576], [0.02, 8.713, 13.571], [0.028, 14.443, 13.578], [3.218, 2.775, 13.615], [3.216, 8.462, 13.589], [3.229, 14.272, 13.585], [5.348, 5.61, 13.61], [5.329, 11.355, 13.574], [5.339, 17.107, 13.606], [1.605, 4.439, 15.396], [1.579, 10.14, 15.25], [1.611, 15.911, 15.344], [1.231, 1.621, 15.343], [1.266, 7.271, 15.356], [1.293, 13.029, 15.263], [2.846, 2.818, 15.642], [2.839, 8.576, 15.607], [2.865, 14.309, 15.61], [5.724, 0.005, 15.639], [5.695, 5.685, 15.642], [5.729, 11.437, 15.577], [4.118, 1.258, 15.981], [4.104, 6.966, 15.833], [4.134, 12.708, 15.798], [4.441, 4.089, 15.915], [4.442, 9.836, 15.813], [4.468, 15.565, 15.871], [2.815, 5.567, 17.433], [2.907, 11.264, 17.47], [2.943, 16.996, 17.714], [5.669, 2.681, 17.638], [5.684, 8.412, 17.437], [5.726, 14.087, 17.488], [2.408, 2.792, 17.736], [2.356, 8.756, 17.655], [2.432, 14.421, 17.622], [0.439, 0.166, 17.709], [0.42, 5.802, 17.737], [0.516, 11.556, 17.57], [4.288, 4.181, 18.983], [4.581, 9.869, 18.945], [4.532, 15.523, 19.013], [4.122, 1.215, 19.832], [3.99, 7.104, 18.861], [4.162, 12.684, 18.902], [0.092, 16.922, 19.699], [-0.439, 5.796, 19.672], [-0.051, 11.462, 19.571], [2.87, 2.928, 19.745], [3.065, 8.736, 19.639], [3.044, 14.188, 19.593], [1.18, 1.626, 20.145], [1.239, 7.47, 20.559], [1.066, 13.322, 19.971], [1.238, 4.706, 20.537], [1.878, 10.557, 19.987], [1.998, 16.024, 20.051], [0.374, 3.886, 22.08], [3.289, 3.604, 22.393], [1.903, 6.09, 21.624], [0.587, 8.481, 21.982], [4.477, 6.111, 22.274], [3.612, 8.675, 22.31], [2.19, 10.951, 21.747], [0.82, 13.48, 21.762], [5.011, 11.05, 22.232], [3.712, 13.513, 22.226], [2.388, 16.007, 21.861], [1.31, 1.395, 21.972], [5.291, 15.9, 22.313], [4.109, 1.105, 21.703], [-0.163, 2.078, 24.274], [2.73, 2.038, 24.485], [1.67, 4.586, 24.412], [0.455, 7.004, 24.31], [4.575, 4.585, 24.545], [3.21, 7.015, 24.513], [1.974, 9.475, 24.332], [0.828, 11.94, 24.311], [4.907, 9.452, 24.546], [3.582, 11.883, 24.48], [2.301, 14.377, 24.358], [1.167, 16.836, 24.382], [5.219, 14.303, 24.522], [3.966, 16.787, 24.475], [-0.221, 0.486, 26.78], [2.63, 0.486, 26.78], [1.408, 2.934, 26.78], [0.186, 5.383, 26.78], [4.26, 2.934, 26.78], [3.038, 5.383, 26.78], [1.816, 7.831, 26.78], [0.593, 10.28, 26.78], [4.667, 7.831, 26.78], [3.445, 10.28, 26.78], [2.223, 12.728, 26.78], [1.001, 15.177, 26.78], [5.074, 12.728, 26.78], [3.852, 15.177, 26.78], [0.05, 3.751, 29.083], [2.902, 3.751, 29.083], [1.68, 6.199, 29.083], [0.458, 8.648, 29.083], [4.531, 6.199, 29.083], [3.309, 8.648, 29.083], [2.087, 11.096, 29.083], [0.865, 13.545, 29.083], [4.939, 11.096, 29.083], [3.716, 13.545, 29.083], [2.494, 15.993, 29.083], [1.272, 1.302, 29.083], [5.346, 15.993, 29.083], [4.124, 1.302, 29.083]]}, "notes_on_the_results": {"warnings": ["The ceramic's top, from which the height is taken, is at its highest O, and 0.69 Å above the bare face's. Of the atoms in its outer 1 Å, 6 of 12 O have risen by 0.11 to 0.69 Å, 1 of 6 Sn has risen by 0.13 Å and 5 of 12 O have sunk by 0.41 to 0.56 Å. The rest have kept their heights within 0.1 Å.", "By PET-MAD's energies of known phases, these two would react, by 0.85 eV an atom. This is their contact before any new phase has grown."]}, "run_times": ["search of a film's placings with PET-MAD (176 atoms): 138 s on 16 vCPUs (Intel Xeon).", "r²SCAN+rVV10 relaxation of a slab, 5 runs (56 to 176 atoms): 55 to 1,916 s each on 16 vCPUs (AMD EPYC, Intel Xeon).", "r²SCAN+rVV10 levels of a slab (176 atoms): 193 s on 16 vCPUs (AMD EPYC)."]}